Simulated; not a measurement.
{"formula": "Ti3SnC", "space_group": "Cmcm", "property": "surface energy and work function", "of": {"face": "(0 2 1)", "terminations": ["Ti, with Sn at 0.17 Å beneath it as cut", "Ti, with C at 0.93 Å and Ti at 1.86 Å beneath it as cut"]}, "method": {"name": "r²SCAN on a slab", "program": "dft", "known_error": "In our r²SCAN tests, work functions were 0.2 eV too low on average and up to 0.7 (37 faces of 16 crystals), and five elements' mean surface energies within 21% of measurement; compounds' are untested."}, "notes": ["The surface stress is rough: in our test on one face of a metal, it went from 0.8 to 1.9 N/m with the mesh and the thickness.", "The cut parts a slightly buckled plane of atoms, and a face that ends in the whole plane can have very different values.", "The cut breaks 27.7 Ti–Sn (2.86 to 3.26 Å), 24.6 Ti–Ti (2.93 to 3.47 Å) and 3.1 Ti–C (2.16 Å) bonds per nm², for the two new faces together.", "The slab's two sides differ, so its energy and stress are their means, and any pair of numbers is in the order of the terminations.", "The slab is bare and stoichiometric. A learned potential (PET-OMat) chose its cut and starting positions, from which r²SCAN relaxed it, with its middle held. A reconstruction may have been missed, and no other thickness was tried.", "The values leave out spin–orbit coupling."], "values": {"mean_surface_energy_J_per_m2": 2.02, "work_function_eV": [4.31, 3.24], "mean_tensile_surface_stress_averaged_over_directions_N_per_m": 1.4, "outer_atoms_move_out_from_slab_middle_A": [{"Ti": -0.09}, {"Ti": -0.33}]}, "structure": {"cell": {"a": 3.175, "b": 11.408, "c": 8.516}, "sites": [["Ti", "4c", 0, 0.0304, 0.25], ["Ti", "8f", 0, 0.3823, 0.0391], ["Sn", "4c", 0, 0.7448, 0.25], ["C", "4a", 0, 0, 0]], "relaxed_in": "r²SCAN", "starting_structure": "a calculated one from the Alexandria database", "slab": {"atoms": 30, "thickness_A": 14.2, "surface_cell": {"a": 3.18, "b": 10.37, "gamma": 81.2}}}, "ground_state": {"method": "r²SCAN", "program": "dft", "energy_above_hull_meV_per_atom": 0, "magnetic_order": "none"}, "notes_on_the_results": {"notes": ["Another cut of this face gives 2.04 J/m², as the mean of its two sides."]}, "run_times": {"this_property": ["The learned potential PET-OMat, first guess at the structure, which DFT may not use (10 atoms): 8 s on 4 vCPUs (Intel Xeon).", "The learned potential PET-OMat, screening and relaxations of candidate slabs, 3 runs (at most 112 atoms): from 29 s (1 face) to 4.0 min (14 faces) on 16 vCPUs, summing to 5.3 min.", "r²SCAN relaxation in a fixed cell, 5 runs (cell with vacuum): from 23 s (30 atoms, 60 k-points, 4 steps) to 92 s (30 atoms, 48 k-points, 6 steps) on 16 vCPUs, summing to 4.5 min.", "r²SCAN single point, 8 runs: from 21 s (10 atoms, 1,440 k-points) to 89 s (30 atoms, 108 k-points, cell with vacuum) on 16 vCPUs (AMD EPYC), summing to 6.2 min.", "Together these used 4.3 vCPU-hours.", "These runs were for 5 cuts of its faces together."]}}